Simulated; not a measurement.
{"formula": "VCuSb", "space_group": "I4/mmm", "property": "plasma frequency and Fermi velocity", "method": {"name": "r²SCAN", "program": "The DFT code and BoltzTraP2 26.3.1", "known_error": "In our tests on 28 metals, its plasma frequencies missed the measured ones by 13% in the median and were mostly too high, most of all in the magnets Fe and FeSn, at 1.7 and 2.6 times the measured."}, "notes": ["BoltzTraP2 interpolated the bands from 363 irreducible k-points. The sums over the Fermi surface are at 300 K, without spin–orbit coupling. The plasma frequency is Drude's, unscreened. All electrons are taken to have one mean free path λ, which isn't calculated. Correlations that make electrons heavier are left out.", "These are the figures of the magnetic order that is given, and can change much with that order."], "caution": "The crystal's structure or ground state is in some doubt; see the notes after the results.", "values": {"plasma_frequency_eV": 4.3, "rms_fermi_velocity_1e5_m_per_s": 4.9, "resistivity_times_mean_free_path_1e-16_ohm_m2": 13.8, "lowest_plasma_frequency_eV": 2.47, "highest_plasma_frequency_eV": 4.97, "resistivity_times_mean_free_path_along_best_axis_1e-16_ohm_m2": 10.6, "resistivity_times_mean_free_path_along_worst_axis_1e-16_ohm_m2": 34.2}, "structure": {"cell": {"a": 3.923, "c": 13.074}, "sites": [["V", "4c", 0, 0.5, 0], ["Cu", "4e", 0, 0, 0.1401], ["Sb", "4e", 0, 0, 0.3456]], "relaxed_in": "r²SCAN", "starting_structure": "a calculated one from the Alexandria database"}, "ground_state": {"method": "r²SCAN", "program": "dft", "energy_above_hull_meV_per_atom": 55, "magnetic_order": "antiferromagnetic"}, "notes_on_the_results": {"notes": ["The plasma frequency is 4.97 eV in the ab plane and 2.47 along c, with a root mean square of 4.30. On their own k-mesh, these sums have 0.49 states per eV and atom at the Fermi level.", "The resistivity times λ is 10.6 × 10⁻¹⁶ Ω m² in the ab plane and 34.2 along c, with a harmonic mean of 13.8.", "The remaining notes are on the crystal's structure and ground state.", "Only some starts reach its moments, and DFT often gives such a metal moments that the real one lacks, so this one's may not be real."]}, "run_times": {"this_property": ["r²SCAN single point with band energies, 3 runs (6 atoms, 1,024 k-points, spin-polarised): from 17 s (bands at 147 k-points) to 46 s (bands at 320 k-points) on 16 vCPUs (Intel Xeon), summing to 89 s.", "BoltzTraP2, band interpolation and Boltzmann transport, 2 runs (6 atoms, 10 bands): 6 s (147 irreducible k-points) and 9 s (363 irreducible k-points) on 4 vCPUs (AMD EPYC).", "Together these used 25 vCPU-minutes."]}}